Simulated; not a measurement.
{"formula": "FePt3", "space_group": "Pm-3m", "property": "a calculation that gave no result", "of": "relaxed structure and ground state", "method": {"name": "optB86b-vdW", "program": "VASP 6.6.1", "in_general": "The crystal is relaxed with density functional theory in VASP, a plane-wave PAW code, using optB86b-vdW, a nonlocal van der Waals functional, with spin. DFT starts from a learned potential's guess (PET-MAD or PET-OMat) where that lies near the starting structure, and from the starting structure too where the guess goes far. A few collinear magnetic orders are tried wherever a moment survives, and the relaxation keeps the starting symmetry unless such an order lowers it. All this is at 0 K, for perfectly ordered crystals, without zero-point energy, spin–orbit coupling or a Hubbard U. VASP gives the energies, forces and stresses, and our own optimiser moves the atoms and the cell, with the stress corrected for the finite cutoff."}, "notes": ["Its times may leave out other runs that it had begun."], "structure": {"relaxed_in": null, "starting_structure": "a measured one from the Crystallography Open Database", "before_relaxation": {"space_group": "Pm-3m", "cell": {"a": 3.864}, "sites": [["Fe", "1a", 0, 0, 0], ["Pt", "3c", 0, 0.5, 0.5]]}}, "notes_on_the_results": {"notes": ["The electrons settled in another state when the bands were calculated."]}, "run_times": {"this_calculation": ["VASP, optB86b-vdW single point, 10 runs: from 18 s (4 atoms, 500 k-points, light settings) to 12 min (8 atoms, 384 k-points, spin-polarised) on 16 vCPUs, summing to 22 min.", "The learned potential PET-OMat, finite-difference Hessian to precondition DFT's relaxation, 4 runs: from 7 s (4 atoms) to 7 s (8 atoms) on 4 vCPUs, summing to 28 s.", "VASP, optB86b-vdW relaxation, 4 runs (spin-polarised): from 2.3 min (4 atoms, 500 k-points, 3 steps) to 19 min (8 atoms, 384 k-points, 3 steps) on 16 vCPUs (AMD EPYC), summing to 39 min.", "VASP, optB86b-vdW single point with band energies, 3 runs (8 atoms, 384 k-points, bands at 121 k-points, spin-polarised): 5.5 to 5.8 min each on 16 vCPUs (AMD EPYC), summing to 17 min.", "Together these used 21 vCPU-hours."]}}